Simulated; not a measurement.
{"formula": "Rb3MnBr7", "space_group": "P4/mbm", "property": "magnetic ground state among collinear orders", "method": {"name": "r²SCAN+U+rVV10 (U = 1.7 eV on Mn)", "program": "dft", "known_error": "On oxides and halides with a U in our tests, it told rightly whether a magnet has a net moment or is an antiferromagnet in 158 of 184, missed measured ordered moments by 0.3 μB on average, and gave an order to 10 of 11 that really have none. Its competing phases and elements may have used any of our builds. Put on one zero, their energies agreed within 0.13 meV per atom in nine of ten, but about one magnetic run in fifty ended in another state."}, "notes": ["The moments are spins alone, and a site's is that within a sphere whose radius is about 0.4 of its atom's shortest bond.", "A label such as Br2 counts that element's sites, in the structure's order.", "In our tests on five chlorides and bromides, the gap in r²SCAN with a U was up to 1.5 eV too narrow."], "caution": "Some of these results are doubtful; see the notes after them.", "structure": {"cell": {"a": 10.108, "c": 7.186}, "sites": [["Rb", "2a", 0, 0, 0], ["Rb", "4h", 0.1735, 0.6735, 0.5], ["Mn", "2d", 0, 0.5, 0], ["Br", "2b", 0, 0, 0.5], ["Br", "4g", 0.1725, 0.6725, 0], ["Br", "8k", 0.3795, 0.8795, 0.2465]], "relaxed_in": "r²SCAN+U+rVV10 (U = 1.7 eV on Mn)", "starting_structure": "a calculated one from the Alexandria database"}, "values": {"magnetic_order": "ferromagnetic", "kind_of_order_is_decided_in_this_method": true, "net_moment_μB_per_formula_unit": 3.0, "magnetisation_T": 0.095, "site_moments_μB": {"Mn": 3.57, "Br2": -0.09, "Br3": -0.1}, "list_of_orders": [{"order": "parallel spins", "energy_meV_per_magnetic_atom": 0}, {"order": "spins opposed in none of the Mn–Mn pairs at 7.15 Å and all at 7.19 Å", "energy_meV_per_magnetic_atom": 2.3}, {"order": "spins opposed in 1/4 of the Mn–Mn pairs at 7.15 Å and all at 7.19 Å", "energy_meV_per_magnetic_atom": 6.4}, {"order": "spins opposed in half of the Mn–Mn pairs at 7.15 Å and all at 7.19 Å", "energy_meV_per_magnetic_atom": 10.6}, {"order": "spins opposed in all of the Mn–Mn pairs at 7.15 Å and all at 7.19 Å", "energy_meV_per_magnetic_atom": 22}]}, "ground_state": {"method": "r²SCAN+U+rVV10", "program": "dft", "energy_above_hull_meV_per_atom": 76}, "notes_on_the_results": {"notes": ["By their coarse meshes of k-points, the list's energies can be several meV off.", "This is the lowest state found from seven collinear starts. The list's distances and energies, per Mn, are from rougher runs with fewer k-points, on the structure relaxed from parallel spins. With the full k-points, and relaxed only where that promised a gain, the best other state lies 2.6 meV per Mn higher. The list leaves out further states, from +12.2 up.", "The electrons with a U may settle in several states, and this is the lowest that a search found in this cell."]}}